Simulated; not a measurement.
{"defect": "a vacancy of N", "place": "4.2 Å inside the electrode from interface 1", "stack": "amorphous HfO₂ between TiN(001) electrodes", "series": ["A vacancy of N, in a stack of amorphous HfO₂ between TiN(001) electrodes, by its depth"], "model": "The clean cell has 289 atoms and an area of 116 Å², with sides of 10.8 and 10.8 Å. It repeats the electrode and the oxide with no vacuum, so it's a shorted capacitor with two interfaces, whose outer planes of metal are 18.8 Å apart. The electrode is 5 atomic planes of rock-salt TiN(001). It has r²SCAN's lattice. The oxide has its exact formula, with no further oxygen for the electrode. So thin a glass lies partly in layers along the electrodes. The learned potential PET-MAD melted the oxide and cooled it over 19 ps to its bulk's density, with springs that kept the electrode whole and the layers from mixing. r²SCAN took the lowest of 3 such stacks, tried 14 local disturbances on it (none of the last round lowered it by over 0.06 eV), and relaxed its atoms and period. It is one model, and a real interface has many structures. A barrier comes from a straight line through the oxide's inner potentials, extended towards the metal, though in a glass they can bend. ", "method": "Plane-wave PAW DFT, with waves that fade out about a cutoff of 510 eV and end at 561, a shifted 2×2×1 k-mesh and 0.2 eV of Gaussian smearing, extrapolated to none. The meta-GGA r²SCAN relaxed all the atoms. The screened hybrid HSE06, the meta-GGA LAK and the GGA PBEsol are single points on its structures. Each functional's last run had a search for lower electronic states, and a free spin unless a note says otherwise. A hybrid gives the oxide the widest gap of these, and is the least suited to the metal. The learned potential PET-MAD relaxed 16 starts at this site. r²SCAN relaxed 1 of the resulting forms. Before r²SCAN's lowest form was chosen, another learned potential relaxed 64 distortions of the best so far, which gave no new form to try. The lattice is the clean stack's. Every formation energy includes r²SCAN's step to a 4×4×1 mesh, which is −0.04 eV. The oxide's band edges are its bulk's in the same functional, lined up by the potential at its inner atoms. A glass's lie in the tails of its bands. The cell is neutral, so any charge on the defect comes from the electrodes, whose Fermi level sets it. Every value is for this cell's 8.6 × 10¹³ defects per cm², with no correction to a lone defect. Inside the oxide that density favours smaller charges, lowers a positive defect's levels and raises a negative one's. No value has vibrations or temperature.", "known_errors": "Against 10 measured barriers for electrons, in stacks with stoichiometric interfaces, HSE06 was 1.34 eV off on average (42% of their size), mostly too low. That failed our check, as it did no better between like cases than predicting no change. Against 8 measured barriers for electrons, in stacks with oxidised interfaces, HSE06 was 0.80 eV off on average (25% of their size), mostly too low. That failed our check, as it did no better between like cases than predicting no change. A defect's shift of the barrier had the measured sign in 9 of 9 cases in HSE06, as a median over sites, though 7 of those medians were under 0.1 eV. No formation energy or size of a shift was checked. Where this model's barriers differ from a real gate's, a defect inside the oxide can take another charge there, and its energy differs by about its charge times that. In r²SCAN, doubling the cell's area (at one k-point) lowered the formation energies of charged defects inside the oxide by 0.07 to 0.21 eV in HfO₂ (four cases, averaging 3.5% of their mean size) and by 0.4 to 0.5 eV in SiO₂ (three, 23%). It moved two in amorphous Al₂O₃ by −0.1 and +0.7 eV, the second of which had rebuilt the small cell's glass, and two at an interface by up to 0.06 eV. A harder search, from other random starts, agreed within 0.02 eV in 22 of 23 sampled cases, and lowered one O vacancy in a glass by 1.4 eV (23%). Both used only PET-MAD. Further starts from another learned potential lowered 5 of 50 cases by over 0.1 eV, by a median of 0.4 eV (19%) and up to 4.8, and the method says whether this case had those. No search annealed, so a lower form can still be missed, above all in a glass.", "notes": ["In LAK and r²SCAN the program warned that some Bader basins are unstable, as they can be in a metal, so those atoms' charges are less sure."], "conventions": "A formation energy exchanges atoms with N₂ molecules. Edges and peaks count from the Fermi level, and the near atoms' places from the defect, with z rising through the oxide from interface 1 to 2. The barrier runs from the Fermi level to the oxide's conduction edge. The bands' shift fades towards a far electrode because the two are shorted. The barrier's shift follows that of the bands back to the nearer interface, and a positive one raises the electrode's effective work function.", "the_site_in_the_clean_stack_in_r²SCAN": [{"atom": "N60", "bonds_angstrom": ["Ti 2.10", "Ti 2.10", "Ti 2.12", "Ti 2.12", "Ti 2.12", "Ti 2.12"], "bader_charge": -1.83}], "formation_energy_eV": {"HSE06": 2.48, "LAK": 2.79, "r²SCAN": 2.94, "PBEsol": 2.71}, "electron_barrier_of_the_clean_interface_eV": {"HSE06": 1.32, "LAK": 1.04, "r²SCAN": 1.04, "PBEsol": 0.93}, "shift_of_that_barrier_eV": {"HSE06": 0.01, "LAK": 0.01, "r²SCAN": 0.01, "PBEsol": 0.0}, "agreement_of_the_functionals": {"formation_energy": "the same sign in all, with a spread of 0.46 eV, or 17% of its mean size", "shift_of_the_barrier": "within 0.02 eV of zero in all, with a spread of 0.01 eV"}, "relaxed_structure": {"r²SCAN": {"bonds_angstrom": {"Ti42": {"N8": 2.03, "N37": 2.11, "N38": 2.11, "N31": 2.11, "N30": 2.11}, "Ti94": {"N112": 2.1, "N83": 2.1, "N82": 2.11, "N90": 2.11, "N89": 2.11}, "Ti64": {"N70": 2.04, "N30": 2.09, "N59": 2.12, "N54": 2.12, "N82": 2.15}, "Ti65": {"N55": 2.05, "N31": 2.09, "N83": 2.1, "N54": 2.12, "N61": 2.12}, "Ti72": {"N69": 2.04, "N90": 2.09, "N68": 2.11, "N38": 2.11, "N61": 2.12}, "Ti71": {"N53": 2.04, "N68": 2.11, "N37": 2.11, "N89": 2.12, "N59": 2.12}}, "distances_across_the_vacancy_angstrom": {"Ti42–Ti64": {"now": 3.06, "clean": 2.96}, "Ti42–Ti65": {"now": 3.05, "clean": 2.96}, "Ti94–Ti71": {"now": 3.07, "clean": 2.97}, "Ti94–Ti72": {"now": 3.09, "clean": 2.98}, "Ti42–Ti72": {"now": 3.07, "clean": 2.99}, "Ti72–Ti71": {"now": 3.1, "clean": 2.99}}, "largest_move_of_a_host_atom_angstrom": {"within 5 Å": 0.08, "beyond": 0.02}, "near_atoms_angstrom": {"Ti42": [0.0, 0.01, -2.15], "Ti94": [0.0, 0.0, 2.17], "Ti71": [0.43, -2.15, 0.02], "Ti72": [-2.15, -0.44, 0.0], "Ti64": [2.15, 0.44, -0.03], "Ti65": [-0.43, 2.15, -0.03], "N83": [-0.41, 2.06, 2.07], "N37": [0.41, -2.06, -2.09], "N90": [-2.07, -0.42, 2.09], "N38": [-2.07, -0.4, -2.11], "N68": [-1.65, -2.48, -0.01], "N30": [2.07, 0.41, -2.11], "N59": [2.49, -1.65, 0.02], "N82": [2.06, 0.41, 2.13], "N54": [1.66, 2.49, -0.03], "N31": [-0.42, 2.08, -2.12], "N61": [-2.5, 1.66, -0.03], "N89": [0.41, -2.07, 2.14], "N8": [0.01, 0.01, -4.18], "N53": [0.84, -4.15, 0.0], "N70": [4.16, 0.83, -0.03], "N69": [-4.16, -0.83, 0.0], "N55": [-0.83, 4.16, -0.01], "N112": [-0.04, -0.02, 4.27]}}}, "electrons": {"HSE06": {"oxide_edges_nearest_the_defect_in_the_clean_stack_eV": {"valence": -4.24, "conduction": 1.32}, "bader_charges": {"Ti42": 1.6, "Ti94": 1.6, "Ti64": 1.61, "Ti65": 1.62, "Ti72": 1.64, "Ti71": 1.63}, "their_changes_from_the_clean_stack": {"Ti42": -0.27, "Ti94": -0.25, "Ti64": -0.26, "Ti65": -0.26, "Ti72": -0.25, "Ti71": -0.26}, "spin_on_the_near_atoms_muB": 0.0, "shift_of_the_oxide's_bands_eV_by_distance_from_that_interface": {"4 Å": 0.0, "7 Å": 0.0, "9 Å": 0.0, "12 Å": 0.0, "14 Å": -0.01}}, "LAK": {"oxide_edges_nearest_the_defect_in_the_clean_stack_eV": {"valence": -3.55, "conduction": 1.04}, "bader_charges": {"Ti42": 1.61, "Ti94": 1.62, "Ti64": 1.63, "Ti65": 1.64, "Ti72": 1.65, "Ti71": 1.65}, "their_changes_from_the_clean_stack": {"Ti42": -0.28, "Ti94": -0.25, "Ti64": -0.26, "Ti65": -0.26, "Ti72": -0.26, "Ti71": -0.26}, "spin_on_the_near_atoms_muB": 0.0, "shift_of_the_oxide's_bands_eV_by_distance_from_that_interface": {"4 Å": 0.0, "7 Å": 0.0, "9 Å": 0.0, "12 Å": 0.0, "14 Å": -0.01}}, "r²SCAN": {"oxide_edges_nearest_the_defect_in_the_clean_stack_eV": {"valence": -3.4, "conduction": 1.04}, "bader_charges": {"Ti42": 1.56, "Ti94": 1.56, "Ti64": 1.57, "Ti65": 1.59, "Ti72": 1.59, "Ti71": 1.59}, "their_changes_from_the_clean_stack": {"Ti42": -0.27, "Ti94": -0.25, "Ti64": -0.26, "Ti65": -0.25, "Ti72": -0.25, "Ti71": -0.25}, "spin_on_the_near_atoms_muB": 0.0, "shift_of_the_oxide's_bands_eV_by_distance_from_that_interface": {"4 Å": 0.0, "7 Å": 0.0, "9 Å": 0.0, "12 Å": 0.0, "14 Å": -0.01}}, "PBEsol": {"oxide_edges_nearest_the_defect_in_the_clean_stack_eV": {"valence": -2.97, "conduction": 0.93}, "bader_charges": {"Ti42": 1.48, "Ti94": 1.47, "Ti64": 1.49, "Ti65": 1.5, "Ti72": 1.51, "Ti71": 1.51}, "their_changes_from_the_clean_stack": {"Ti42": -0.25, "Ti94": -0.23, "Ti64": -0.24, "Ti65": -0.23, "Ti72": -0.23, "Ti71": -0.23}, "spin_on_the_near_atoms_muB": 0.0, "shift_of_the_oxide's_bands_eV_by_distance_from_that_interface": {"4 Å": 0.0, "7 Å": 0.0, "9 Å": 0.0, "12 Å": 0.0, "14 Å": -0.01}}}, "run_times": ["search of the defect's forms with the learned potential PET-MAD (288 atoms): 112 s on 16 vCPUs (Intel Xeon).", "relaxation with r²SCAN, 2 runs (288 to 289 atoms): 139 to 270 s each on 16 vCPUs (AMD EPYC).", "single point with r²SCAN, 4 runs (288 to 289 atoms): 311 to 765 s each on 32 vCPUs (AMD EPYC).", "relaxations with a learned potential, and not DFT (288 atoms): 8 s on one shared H100.", "single point with HSE06, 2 runs (288 to 289 atoms): 304 to 410 s each on one H200.", "single point with LAK, 2 runs (288 to 289 atoms): 697 to 721 s each on 32 vCPUs (AMD EPYC).", "single point with PBEsol, 2 runs (288 to 289 atoms): 436 to 458 s each on 32 vCPUs (AMD EPYC)."]}